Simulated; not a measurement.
{"step": "MoOF4* + Si* → MoOF3* + SiF*", "face": "Mo(110)", "about": "Part of a network of reactions for the thermal atomic layer deposition of Mo on itself. The slab was cut from the crystal at rev-vdW-DF2's lattice (a = 3.149 Å), and is 6.7 Å thick, with its lowest 50% of atoms held. In rev-vdW-DF2's tests of this slab with Cl, CO and an adatom, a finer k-mesh than the energies' moved an energy of adsorption by up to 0.03 eV (1.5%), a wider cell (where the site was the same) by 0.02 eV (0.8%), and more held layers by 0.02 eV (0.9%), where the percentages are of those energies' mean size. ", "method": "Plane-wave PAW DFT in our DFT code. rev-vdW-DF2 made the structures and vibrations, from starts that learned potentials proposed, and r²SCAN+rVV10, optB88-vdW and RPBE are single points on those structures. optB88-vdW is close kin to rev-vdW-DF2, so their agreement shows little, and RPBE has no dispersion, so it binds large fragments too weakly. A star marks what is adsorbed. Each fragment is alone in its cell on a clean face, where a film that grows is crowded and rough. Energies are electronic, with no zero-point energy unless they say so. The slab is Mo64, with its lowest 32 atoms held, in a cell of 1.12 nm² by 22.5 Å, with a dipole correction. Its k-mesh is 2×2 shifted for structures and 3×3 for energies, which are extrapolated from a Gaussian smearing of 0.2 eV. Each energy had a search for lower electronic states. rev-vdW-DF2's also tested for a magnet, and the other methods have spin only where it found one. Wavenumbers are with the slab held still, so by the reduced mass the stretch of a bond to one of its atoms is too low, by up to about half where that atom is much the lighter. Reactants and products are each at their lowest found, and apart, from runs that aren't among those timed here. For a metal complex that any cycle doses, a whole silane, H2, O2, O3 and N2O, that is only among the forms in which it lands from the gas. Atoms count as bonded within 1.22 times the sum of their covalent radii plus 0.1 Å, and hollows of different stacking aren't told apart.", "search": "The learned potential PET-MAD began 18 scans and 40 guesses with the bonds half made, and refined the lowest, which it also tried at 24 other places. Another learned potential climbed from 32 copies of the lowest tops. DFT tried 4 of the lowest paths, and a lower one may exist. Moves between sites and conformers are taken to be faster than the step. One calculator jumped between all these structures, which is the likely cause of any warning on its trajectory's energy.", "known_errors": ["Against 15 barriers of small molecules on Ru, Rh, Ir and NiAl, derived from measurements (three are those of functionals that match molecular beams, one of them RPBE), the mean absolute error was 0.41 eV (46% of the mean size) in rev-vdW-DF2, 0.50 (55%) in r²SCAN+rVV10, 0.35 (39%) in optB88-vdW and 0.16 (18%) in RPBE. On average rev-vdW-DF2 put the 7 from the gas 0.56 eV (77%) too low, the 5 splittings on the surface 0.29 eV (31%) too low and the 3 recombinations 0.28 eV (22%) too high. In rev-vdW-DF2, 29 differences between them of over 0.2 eV (0.87 on average) were 58% off, and 86% had the right sign. So rev-vdW-DF2 missed our pass mark (0.2 eV and 25%, with differences under 50% off and 85% right in sign). RPBE met it. Trends between faces are barely tested. No measured case had a halogen, a precursor or a large ligand, or was on Mo or a silicide.", "In all 26 whole reactions that were checked against tabulated enthalpies (of metal halides, carbonyls and RuO₄), all four methods put the way from the gaseous precursor to the film too far uphill, by a mean 1.6 to 1.9 eV a molecule (47% to 57% of the mean size). Their spread doesn't show this error, and how it's shared among the steps is unknown.", "A random 162 steps were searched again on PET-MAD alone, about three times as hard and from another seed. In rev-vdW-DF2 its top was over 0.1 eV lower (about 14% of a typical barrier) in 24, and that much higher in 11. Only 10 of the lower ones were converged saddles that lead to the products, and those were at most 0.5 eV lower.", "As a test of the program alone, VASP made r²SCAN+rVV10 single points on the same structures for 1099 steps of smaller fragments without spin. Its barriers differed from our DFT code's by a mean 0.004 eV (0.6% of their mean size), and by at most 0.03."], "outcome": "The top is a saddle that was converged on DFT's forces, with a negative curvature along its mode. DFT relaxations from its two sides gave the structures before and after it. Those could stop at 0.05 eV/Å, so either may be a shelf and no true minimum. The saddle's mode hardly changes the reacting Mo–F or F–Si distance, so it's mainly another motion, such as a turn, a slide or an approach to the slab.", "top_above_the_reactants_eV": {"rev-vdW-DF2": 0.44, "r²SCAN+rVV10": 0.52, "optB88-vdW": 0.45, "RPBE": 0.46, "range": "0.08 eV, 17% of their mean size (0.08 eV without RPBE)"}, "reaction_energy_eV": {"rev-vdW-DF2": -0.81, "r²SCAN+rVV10": -0.73, "optB88-vdW": -0.78, "RPBE": -1.24, "range": "0.51 eV, 57% of their mean size (0.08 eV without RPBE)", "signs": "agree"}, "rates": {"about": "By transition-state theory, at kT/h over the highest in free energy of the top and the two sides, with no tunnelling, diffusion or count of equivalent paths. Where two fragments meet, a constant is per site, and is to be multiplied by both coverages. The adsorbate's atoms vibrate harmonically on a rigid slab, with imaginary modes and those under 50 cm⁻¹ raised to that, which understates the entropy of what is loosely bound.", "°C": [200, 300, 400], "forward": {"rev-vdW-DF2_zero_point_change_to_the_top_eV": -0.01, "rev-vdW-DF2_prefactor_over_the_top_at_300_°C_per_s": "5.3e+12", "log10_rate_constant_per_s": {"rev-vdW-DF2": [8.1, 8.9, 9.5], "r²SCAN+rVV10": [7.2, 8.2, 8.9], "optB88-vdW": [8.0, 8.9, 9.5], "RPBE": [7.9, 8.8, 9.4], "range": [0.9, 0.7, 0.6], "range_without_RPBE": [0.9, 0.7, 0.6]}}, "backward": {"rev-vdW-DF2_zero_point_change_to_the_top_eV": -0.02, "rev-vdW-DF2_prefactor_over_the_top_at_300_°C_per_s": "1.0e+12", "log10_rate_constant_per_s": {"rev-vdW-DF2": [-1.1, 1.2, 2.8], "r²SCAN+rVV10": [-1.2, 1.1, 2.8], "optB88-vdW": [-1.0, 1.3, 2.9], "RPBE": [-5.9, -2.8, -0.6], "range": [4.9, 4.1, 3.5], "range_without_RPBE": [0.2, 0.2, 0.1]}}}, "in_rev-vdW-DF2": {"apart": {"MoOF4*": "Mo to 4 Mo; F to 1 Mo (×3); O to 3 Mo", "Si*": "Si to 4 Mo", "MoOF3*": "Mo to 4 Mo; F to 1 Mo (×2); O to 1 Mo", "SiF*": "Si to 4 Mo"}, "along_the_path": {"before": {"eV_against_the_top_on_the_structures_mesh": -0.08, "parting_Mo1–F4_Å": 1.9, "forming_F4–Si7_Å": 2.8, "bonded": "Mo to 4 Mo; F to 1 Mo (×3); O to 3 Mo; Si to 4 Mo"}, "top": {"eV_against_the_top_on_the_structures_mesh": 0.0, "parting_Mo1–F4_Å": 1.9, "forming_F4–Si7_Å": 2.72, "bonded": "Mo to 4 Mo; F to 1 Mo (×2); O to 3 Mo; Si to 4 Mo"}, "after": {"eV_against_the_top_on_the_structures_mesh": -1.07, "parting_Mo1–F4_Å": 3.73, "forming_F4–Si7_Å": 1.6, "bonded": "Mo to 4 Mo; F to 1 Mo (×2); O to 3 Mo; Si to 4 Mo"}}, "at_the_top": {"bonds_to_the_slab_Å": {"Mo1–Mo(s)": [2.69, 2.77, 2.77, 3.34], "F3–Mo(s)": [2.02], "F5–Mo(s)": [2.28], "O6–Mo(s)": [2.06, 2.07, 2.12], "Si7–Mo(s)": [2.44, 2.44, 2.75, 2.82]}, "own_bonds_Å": {"Mo1–F2": 1.94, "Mo1–F3": 2.25, "Mo1–F4": 1.9, "Mo1–F5": 2.0, "Mo1–O6": 2.11}, "bader_charge_e": -2.07, "bader_charges_e": {"Mo1": 1.72, "F2": -0.63, "F3": -0.68, "F4": -0.61, "F5": -0.66, "O6": -1.09, "Si7": -0.12}, "work_function_eV": {"clean": 4.84, "with_it": 5.52}, "d_band_centre_of_the_bonded_atoms_when_clean_eV": -0.21, "largest_move_of_a_slab_atom_Å": 0.21, "wavenumbers_cm-1": "71i 76 82 118 134 151 168 185 207 216 254 259 295 312 424 427 448 460 520 533 585", "structure_Å": "Mo1 0.00 0.00 2.20; F2 -1.67 -0.86 2.69; F3 -1.67 1.51 2.17; F4 0.47 1.17 3.61; F5 1.84 -0.75 2.44; O6 0.01 -1.89 1.27; Si7 1.54 2.89 1.79; Mo(s) -2.14 1.60 0.20; Mo(s) -1.34 -0.99 -0.01; Mo(s) 0.60 1.49 0.04; Mo(s) 1.61 -1.00 0.18; Mo(s) -0.22 -3.55 0.07; Mo(s) -0.23 4.13 0.09; Mo(s) 3.36 1.59 0.07; Mo(s) 2.51 4.19 -0.02"}}, "run_times": ["a search for a fragment's poses with the learned potential PET-MAD (70 atoms): 1,180 s on 16 vCPUs (AMD EPYC).", "a search for a step's saddles with the learned potential PET-MAD (71 atoms): 1,551 s on 16 vCPUs (AMD EPYC).", "rev-vdW-DF2 search for a saddle and its ends in our DFT code, with the learned potential PET-MAD choosing the steps, 2 runs (71 atoms): 488 to 775 s each on 16 vCPUs (AMD EPYC).", "rev-vdW-DF2 relaxation of a slab in our DFT code (64 atoms): 29 s on 16 vCPUs (AMD EPYC).", "rev-vdW-DF2 single point on a slab in our DFT code, with a search for lower electronic states, 3 runs (64 to 71 atoms): 19 to 375 s each on 16 vCPUs (AMD EPYC).", "r²SCAN+rVV10 single point on a slab in our DFT code, with a search for lower electronic states, 2 runs (64 to 71 atoms): 123 to 199 s each on 16 vCPUs (AMD EPYC).", "optB88-vdW single point on a slab in our DFT code, with a search for lower electronic states, 2 runs (64 to 71 atoms): 37 to 52 s each on 16 vCPUs (AMD EPYC).", "RPBE single point on a slab in our DFT code, with a search for lower electronic states, 2 runs (64 to 71 atoms): 32 to 48 s each on 16 vCPUs (AMD EPYC).", "searches for saddles and their ends with a learned potential, and not DFT (71 atoms): 20 s on one shared H100.", "rev-vdW-DF2 force constants of an adsorbate by finite differences in our DFT code, 2 runs (71 atoms): 338 to 390 s each on 16 vCPUs (AMD EPYC)."]}